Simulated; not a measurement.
{"formula": "Mg2NiGa8", "space_group": "P4/mmm", "property": "Bader charges", "method": {"name": "r²SCAN, with Bader's analysis of the density", "program": "our DFT code", "known_error": "In our tests on over 100 crystals, our DFT code's and VASP's mean charges of an element differed by 0.01 e in the median, and by about 0.3 e at most, in perchlorates, where our DFT code's match a calculation with all the electrons."}, "notes": ["Sites are numbered by element in the order of the structure's list, and are given only where an element's atoms differ by 0.05 e or more.", "A Bader charge is not an oxidation state: in a salt it's usually smaller, and in an alloy it also counts how the atoms share the space.", "Our own script averages the atoms' charges, and gives any maximum of the density on a bond between two like atoms of a non-metal or metalloid to those atoms.", "Electrons between the atoms, as in an electride, count as an atom's unless the density has a maximum there."], "values": {"mean_charges_e": {"Mg": 1.6, "Ni": -0.57, "Ga": -0.33}, "charges_of_unlike_sites_e": {"Ga1": -0.5, "Ga2": -0.59, "Ga3": -0.11}, "mean_basin_volumes_Å3": {"Mg": 6.0, "Ni": 14.1, "Ga": 19.8}}, "structure": {"cell": {"a": 4.131, "c": 10.809}, "sites": [["Mg", "2g", 0, 0, 0.3089], ["Ni", "1a", 0, 0, 0], ["Ga", "2e", 0, 0.5, 0.5], ["Ga", "2h", 0.5, 0.5, 0.3028], ["Ga", "4i", 0, 0.5, 0.1232]], "relaxed_in": "r²SCAN", "starting_structure": "a calculated one from the Alexandria database"}, "ground_state": {"method": "r²SCAN", "program": "our DFT code", "energy_above_hull_meV_per_atom": 77, "magnetic_order": "none"}, "run_times": {"this_property": ["Our DFT code, r²SCAN single point with Bader charges (11 atoms, 486 k-points): 36 s on 4 vCPUs (AMD EPYC)."]}}